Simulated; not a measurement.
{"formula": "La2PdPt3In2", "space_group": "P3m1", "property": "electric field gradients and quadrupole couplings", "method": {"name": "r²SCAN", "program": "our DFT code", "known_error": "These runs use's own PAW data, which differ from the ground state's."}, "notes": ["The gradients are for atoms at rest. Vzz is the tensor's principal value of largest size. A coupling is the size of eQVzz/h, for the isotope's tabulated quadrupole moment Q (Stone, IAEA, INDC(NDS)-0833, 2021). A site's number counts its element's sites in the structure's order.", "Spin–orbit coupling is left out, which can move the gradients at and beside Pt and In. In our tests it moved some heavy elements' by next to nothing, and Bi's in Bi₂Se₃ by over half."], "caution": "Some of these results are doubtful; see the notes after them.", "values": {"sites": {"La1": {"Vzz_1e21_V_per_m2": -8.03, "asymmetry": 0.0, "isotope": "139La", "quadrupole_coupling_size_MHz": 40.0, "highest_NQR_line_MHz": 8.57}, "La2": {"Vzz_1e21_V_per_m2": -8.39, "asymmetry": 0.0, "isotope": "139La", "quadrupole_coupling_size_MHz": 41.8, "highest_NQR_line_MHz": 8.96}, "Pd": {"Vzz_1e21_V_per_m2": 1.07, "asymmetry": 0.0, "isotope": "105Pd", "quadrupole_coupling_size_MHz": 17.1, "highest_NQR_line_MHz": 5.14}, "Pt1": {"Vzz_1e21_V_per_m2": 3.86, "asymmetry": 0.0, "Vzz_axis": "along c"}, "Pt2": {"Vzz_1e21_V_per_m2": 7.69, "asymmetry": 0.0, "Vzz_axis": "along c (towards a neighbouring La)"}, "Pt3": {"Vzz_1e21_V_per_m2": 11.3, "asymmetry": 0.0, "Vzz_axis": "along c"}, "In1": {"Vzz_1e21_V_per_m2": 15.5, "asymmetry": 0.0, "isotope": "115In", "quadrupole_coupling_size_MHz": 290, "highest_NQR_line_MHz": 48.3}, "In2": {"Vzz_1e21_V_per_m2": 19.2, "asymmetry": 0.0, "isotope": "115In", "quadrupole_coupling_size_MHz": 358, "highest_NQR_line_MHz": 59.7}}}, "structure": {"cell": {"a": 4.636, "c": 9.484}, "sites": [["La", "1a", 0, 0, 0], ["La", "1b", "1/3", "2/3", 0.4933], ["Pd", "1a", 0, 0, 0.6686], ["Pt", "1a", 0, 0, 0.3342], ["Pt", "1b", "1/3", "2/3", 0.1668], ["Pt", "1b", "1/3", "2/3", 0.8198], ["In", "1c", "2/3", "1/3", 0.2479], ["In", "1c", "2/3", "1/3", 0.7506]], "relaxed_in": "r²SCAN", "starting_structure": "a calculated one from the Open Quantum Materials Database"}, "ground_state": {"method": "r²SCAN", "program": "our DFT code", "energy_above_hull_meV_per_atom": 11, "magnetic_order": "none"}, "notes_on_the_results": {"notes": ["At Pt1, a coarser mesh of k-points changes the gradient by 8%.", "By Löwdin's projections in our DFT code, Pt1's d orbitals hold 9.06 electrons, and dxy + dx²−y² − (dxz + dyz)/2 − dz² is −0.07, with z along the axis of Vzz; Pt2's d orbitals hold 9.06 electrons, and dxy + dx²−y² − (dxz + dyz)/2 − dz² is −0.07, with z along the axis of Vzz; Pt3's d orbitals hold 9.07 electrons, and dxy + dx²−y² − (dxz + dyz)/2 − dz² is −0.07, with z along the axis of Vzz. These counts move charge from anions to cations, so they compare only between sites with like neighbours, and to about 0.03 electron. A positive imbalance makes Vzz more positive, but uneven p orbitals, which aren't counted, often outweigh it.", "The gradient at Pd, Pt1, Pt2 and Pt3 is what is left of large parts that cancel. In our repeats of gradients over 0.3 × 10²¹ V/m² that passed our other checks, our DFT code's and VASP's sizes differed by over a quarter at 3 of 36 sites of Pd.", "At La1, La2, Pd, In1 and In2, a coarser mesh of k-points may change the gradient by up to a quarter, or by 0.04 × 10²¹ V/m² where it is small.", "We haven't compared a gradient at Pt1, Pt2 and Pt3 with measurement, so the known error doesn't cover it."]}, "run_times": {"this_property": ["Our DFT code, r²SCAN single point with electric field gradients (8 atoms, 2,700 k-points): 82 s on 4 vCPUs (Intel Xeon).", "Our DFT code, r²SCAN single point with electric field gradients on a coarser k-mesh as a check (8 atoms, 1,125 k-points): 71 s on 4 vCPUs (Intel Xeon).", "Our DFT code, r²SCAN single point (8 atoms, 576 k-points): 36 s on 4 vCPUs (AMD EPYC).", "Together these used 13 vCPU-minutes."]}}